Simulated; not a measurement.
{"formula": "La3Fe7B2", "space_group": "R-3m", "property": "altermagnetism and spin splitting", "method": {"name": "r²SCAN", "program": "dft", "known_error": "Its classing of a given order agreed with a second analysis for all 137 antiferromagnets in our tests, so it is as sure as the calculated order and structure."}, "notes": ["The remaining notes are on the crystal's structure and ground state.", "r²SCAN puts the magnetic metals Cr, Fe and Co too low in energy beside many of their compounds, so one that has been made can seem unstable, most of all where that element is among its competing phases.", "r²SCAN can give a metal moments that are too large, or that the real one lacks, and can choose the wrong order."], "values": {"is_altermagnet": false, "largest_spin_moment_within_a_sphere_μB": 2.72}, "structure": {"cell": {"a": 5.369, "c": 22.21}, "sites": [["La", "3a", 0, 0, 0], ["La", "6c", 0, 0, 0.144], ["Fe", "3b", 0, 0, 0.5], ["Fe", "18h", 0.1602, 0.8398, 0.3996], ["B", "6c", 0, 0, 0.3298]], "relaxed_in": "r²SCAN", "starting_structure": "a calculated one from the Alexandria database"}, "ground_state": {"method": "r²SCAN", "program": "dft", "energy_above_hull_meV_per_atom": 171, "magnetic_order": "antiferromagnetic"}, "notes_on_the_results": {"notes": ["In the calculated order, spins are parallel out to 2.79 Å, and opposed in all of the Fe2–Fe2 pairs at 2.95 Å and in all at 3.99 Å. An element's sites are numbered as they come in the structure. The real crystal's pattern can be another.", "It isn't an altermagnet, since a translation takes one spin's atoms to the other's, which makes the two spins' bands the same at every k-point. None of the orders that were searched is one."]}}